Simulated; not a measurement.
{"fragment": "Mo", "formula": "Mo", "covered_by": "O*, 8 in the cell, or 5.9 a nm²", "face": "Mo₃Si(110)", "about": "Part of a network of reactions for the thermal atomic layer deposition of Mo3Si on itself. The slab was cut from the crystal at rev-vdW-DF2's lattice (a = 4.891 Å), and is 6.7 Å thick, with its lowest 44% of atoms held and Si outermost. In rev-vdW-DF2 it had the lowest surface energy of 15 endings of 5 low-index faces that aren't polar, each in its smallest cell, at chemical potentials midway between those of the film's equilibria with its two neighbouring solids. In rev-vdW-DF2's tests of this slab with Cl, CO and an adatom, a finer k-mesh than the energies' moved an energy of adsorption by up to 0.008 eV (0.5%), a wider cell (where the site was the same) by 0.005 eV (0.3%), and more held layers by 0.05 eV (3.1%), where the percentages are of those energies' mean size.", "method": "Plane-wave PAW DFT in our DFT code. rev-vdW-DF2 made the structures and vibrations, from starts that learned potentials proposed, and r²SCAN+rVV10, optB88-vdW and RPBE are single points on those structures. optB88-vdW is close kin to rev-vdW-DF2, so their agreement shows little. RPBE has no dispersion, so it binds large fragments too weakly, to the slab and to each other. A star marks what is adsorbed. Energies are electronic, with no zero-point energy unless they say so. PET-MAD ran with D3 dispersion. The slab is Mo48Si24, with its lowest 32 atoms held, in a cell of 1.35 nm² by 22.5 Å, with a dipole correction. Its k-mesh is 2×2 shifted for structures and 3×3 shifted for energies, which are extrapolated from a Gaussian smearing of 0.2 eV. Each energy had a search for lower electronic states. rev-vdW-DF2's also tested for a magnet, and the other methods have spin only where it found one. In a bond or a structure the slab's atoms are marked (s) and the layer's (l), and z is from the slab's highest atom under the layer alone. Atoms count as bonded within 1.22 times the sum of their covalent radii plus 0.1 Å, and hollows of different stacking aren't told apart. Wavenumbers are with the slab held still, so by the reduced mass the stretch of a bond to one of its atoms is too low, by up to about half where that atom is much the lighter. The layer is held still too, so the stretch of a heavy atom's bond to one of its light atoms can be several times too low. The layer's copies are spectators, and whatever the equation names is added to them. Every structure has that same count, which stay whole on the slab but are arranged anew, and its energy is taken against the layer alone, as its own search arranged it, which needn't be the lowest way. What is added can squeeze the spectators into the rest of a small cell, which can cost more than on a wide face at this coverage. Only a metal atom that is added, bare or in a complex, may bond to spectators, and not if one of its ligands is their like. Any other bond to one counts as another species, and so as another step. Whether such a layer would form, or last at a process's temperature, isn't tested here.", "the_layer_alone_in_rev-vdW-DF2": {"copies_by_their_bonds": {"O to 2 Mo and 1 Si": 8}}, "known_errors": ["Against 9 binding energies of H, O and small molecules on Ru, Rh and Ir, derived from measurements, the mean absolute error was 0.33 eV (29% of the mean size) in rev-vdW-DF2, 0.49 (43%) in r²SCAN+rVV10, 0.33 (29%) in optB88-vdW and 0.29 (25%) in RPBE. In rev-vdW-DF2, all of them were too strong. RPBE's error is mostly that of NH₃ and two alkanes, which it binds too weakly or not at all. In rev-vdW-DF2, 7 differences between them of over 0.2 eV (0.61 on average) were 25% off, and 100% had the right sign. So rev-vdW-DF2 missed our pass mark (0.2 eV and 25%, with differences under 50% off and 85% right in sign). Trends between faces are barely tested. No measured case had a halogen, a precursor or a large ligand, or was on Mo or a compound.", "That check is of clean faces. Among spectators only two values were checked, water's binding among O on Ru and CO's barrier to burning among O on Rh (with 0.44 of a layer, against the measured 0.5), and the mean absolute error was 0.18 eV (20% of the mean size) in rev-vdW-DF2, 0.33 (37%) in r²SCAN+rVV10, 0.18 (21%) in optB88-vdW and 0.27 (30%) in RPBE. These are too few for a pass.", "A lower arrangement may exist. A fragment that is no step's reactant has seldom had such a start.", "Of 161 random states and tops on covered faces, a search twice as long from another seed found one lower by over 0.1 eV for 29 (18%), by 1.12 eV at most, and only a higher one for 25. It found one for 1 of the 2 that had none.", "In 14 random cases with no spin in the narrower cells, VASP's r²SCAN+rVV10 gave the saddles' heights over their two ends within 0.008 eV of this program's on average (1.0% of their mean size), and 0.04 eV at worst."], "search": "The learned potential PET-MAD relaxed 64 starts, and then 32 changes to the lowest. Another learned potential relaxed the lowest again. DFT relaxed 4 of the proposed structures.", "reaction": "Mo(solid) → Mo*", "its_energy_eV": {"covered": {"rev-vdW-DF2": 0.87, "r²SCAN+rVV10": 0.97, "optB88-vdW": 0.84, "RPBE": 0.74, "range": "0.23 eV, 27% of their mean size (0.13 eV without RPBE)", "signs": "agree"}, "clean": {"rev-vdW-DF2": 1.19, "r²SCAN+rVV10": 1.27, "optB88-vdW": 1.19, "RPBE": 1.09}}, "rise_from_the_clean_face_eV": {"rev-vdW-DF2": -0.32, "r²SCAN+rVV10": -0.29, "optB88-vdW": -0.35, "RPBE": -0.35, "range": "0.06 eV, 18% of their mean size (0.06 eV without RPBE)", "signs": "agree"}, "in_rev-vdW-DF2": {"bonded": "Mo to 3 Mo and 3 Si; Mo to a spectator's O", "bonded_on_the_clean_face": "Mo to 3 Mo and 3 Si", "bonds_to_the_slab_Å": {"Mo1–Mo(s)": [2.4, 2.84, 2.89], "Mo1–Si(s)": [2.48, 2.66, 2.69]}, "bader_charge_e": 0.57, "work_function_eV": {"the_layer_alone": 5.3, "with_it": 5.24}, "wavenumbers_cm-1": "170 189 226", "to_the_nearest_spectators_Å": ["Mo1–O(l) 1.94", "Mo1–O(l) 3.69", "Mo1–O(l) 3.98"], "structure_Å": "Mo1 0.00 0.00 0.82; Mo(s) -0.58 1.28 -1.70; Mo(s) 1.43 -0.14 -1.62; Mo(s) -1.01 -1.47 -0.78; Si(s) 1.37 1.91 0.01; Si(s) -2.53 0.49 0.06; Si(s) 1.56 -2.09 0.26; O(l) 1.28 -1.19 1.66; O(l) 2.83 2.38 0.75; O(l) 1.45 -3.70 0.75"}, "run_times": ["a search for a fragment's layers with the learned potential PET-MAD (104 atoms): 3,660 s on 16 vCPUs (AMD EPYC).", "anneals by molecular dynamics, and relaxations with a learned potential, and not DFT (80 atoms): 89 s on one shared H100.", "relaxations with a learned potential, and not DFT, 2 runs (80 to 81 atoms): 1 to 2 s each on one shared H100.", "rev-vdW-DF2 relaxation of a slab in our DFT code, 9 runs (80 to 81 atoms): 82 to 477 s each on 16 vCPUs (AMD EPYC, Intel Xeon).", "rev-vdW-DF2 single point on a slab in our DFT code, with a search for lower electronic states, 3 runs (80 to 81 atoms): 67 to 344 s each on 16 vCPUs (AMD EPYC, Intel Xeon).", "a search for a fragment's poses with the learned potential PET-MAD (73 atoms): 60 s on 16 vCPUs (AMD EPYC).", "a search for a fragment's poses among spectators with the learned potential PET-MAD (81 atoms): 276 s on 16 vCPUs (AMD EPYC).", "r²SCAN+rVV10 single point on a slab in our DFT code, with a search for lower electronic states, 2 runs (80 to 81 atoms): 158 to 530 s each on 16 vCPUs (AMD EPYC, Intel Xeon).", "optB88-vdW single point on a slab in our DFT code, with a search for lower electronic states, 2 runs (80 to 81 atoms): 50 to 61 s each on 16 vCPUs (AMD EPYC).", "RPBE single point on a slab in our DFT code, with a search for lower electronic states, 2 runs (80 to 81 atoms): 64 to 76 s each on 16 vCPUs (AMD EPYC, Intel Xeon).", "rev-vdW-DF2 force constants of an adsorbate by finite differences in our DFT code (81 atoms): 175 s on 16 vCPUs (Intel Xeon)."]}